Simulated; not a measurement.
{"formula": "BaSrPdO3", "space_group": "Imm2", "property": "elastic stiffness", "method": {"name": "r²SCAN, from the stresses under strains of about 1% with the atoms relaxed, at 0 K", "program": "dft", "known_error": "In our tests of r²SCAN on semiconductors and insulators without moments, the bulk modulus was typically 6% from the measured one (167 crystals), and the shear modulus 4%, mostly too high (57)."}, "notes": ["The constants are the independent ones, in Voigt's notation, with x along a and y in the plane of a and b.", "The first three moduli are a polycrystal's, as Hill's means of Reuss's and Voigt's bounds, and they give the sound speeds and the Debye temperature. The hydrostatic bulk modulus is a single crystal's, in the limit of zero pressure. The minimum conductivity is Cahill's estimate of what vibrations alone would carry in the same solid fully disordered, at high temperature, and isn't the crystal's.", "An elastically stable crystal can still have unstable vibrations."], "caution": "The crystal's structure or ground state is in some doubt; see the notes after the results.", "values": {"bulk_modulus_GPa": 102, "shear_modulus_GPa": 52.7, "young_modulus_GPa": 135, "poisson_ratio": 0.28, "elastically_stable": true, "elastic_constants_GPa": {"C11": 139, "C12": 53.9, "C13": 60.0, "C22": 250, "C23": 56.1, "C33": 219, "C44": 55.5, "C55": 35.6, "C66": 41.1}, "density_g_per_cm3": 6.44, "hydrostatic_bulk_modulus_GPa": 99.3, "bulk_modulus_bounds_GPa": [99.3, 105], "shear_modulus_bounds_GPa": [49.7, 55.6], "universal_anisotropy_index": 0.65, "bulk_over_shear_modulus": 1.94, "young_moduli_along_x_y_z_GPa": [116, 223, 189], "linear_compressibilities_along_x_y_z_per_TPa": [5.22, 2.31, 2.54], "longitudinal_sound_speed_km_per_s": 5.18, "transverse_sound_speed_km_per_s": 2.86, "mean_sound_speed_km_per_s": 3.19, "debye_temperature_K": 374, "minimum_lattice_thermal_conductivity_W_per_m_K": 0.94}, "structure": {"cell": {"a": 3.7, "b": 4.05, "c": 13.061}, "sites": [["Ba", "2a", 0, 0, 0], ["Sr", "2a", 0, 0, 0.2926], ["Pd", "2a", 0, 0, 0.6457], ["O", "2a", 0, 0, 0.486], ["O", "2a", 0, 0, 0.8016], ["O", "2b", 0, 0.5, 0.6596]], "relaxed_in": "r²SCAN", "starting_structure": "a calculated one, made by putting other elements into a structure from the Materials Project or the Crystallography Open Database and relaxing it with the learned potential PET-OMat"}, "ground_state": {"method": "r²SCAN", "program": "dft", "energy_above_hull_meV_per_atom": 15, "magnetic_order": "none"}, "notes_on_the_results": {"notes": ["The remaining notes are on the crystal's structure and ground state.", "In our tests on compounds of Rh, Ir, Pd, Pt or Au with oxygen or a halogen, so narrow a gap in r²SCAN was typically 45 to 65% narrower than HSE06's, which may itself be too wide."]}, "run_times": {"this_property": ["r²SCAN relaxation in a fixed cell for the elastic constants, 7 runs (6 atoms, 576 k-points): from 9 s (3 steps) to 22 s (7 steps) on 16 vCPUs, summing to 2.0 min.", "r²SCAN single point for the elastic constants (6 atoms, 576 k-points): 13 s on 4 vCPUs (AMD EPYC).", "Together these used 33 vCPU-minutes."]}}